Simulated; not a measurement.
{"formula": "CaNi2As2", "space_group": "I4/mmm", "property": "relaxed structure and formation energy", "method": {"name": "r²SCAN", "program": "dft", "known_error": "On compounds other than oxides and halides in our tests, it missed measured formation enthalpies by 0.06 eV per atom and volumes by 1.6% on average. Its competing phases and elements may have used any of our builds. Put on one zero, their energies agreed within 0.13 meV per atom in nine of ten, but about one magnetic run in fifty ended in another state."}, "notes": ["The hull is built from a list of measured and predicted phases of these elements, in the same method. Most of those were relaxed by a learned potential and then loosely by DFT, which in a few left the potential's cell as it was.", "In our tests the cohesive energies of 22 transition metals missed by 0.4 eV per atom on average, and a compound carries its elements' errors in proportion.", "The states at the Fermi level are averaged over about 0.1 eV.", "The formation energy is relative to fcc Ca, ferromagnetic fcc Ni and black As (not its usual form).", "Our list of phases has no other structure of this formula, so none was compared."], "structure": {"cell": {"a": 4.055, "c": 9.935}, "sites": [["Ca", "2a", 0, 0, 0], ["Ni", "4d", 0, 0.5, 0.25], ["As", "4e", 0, 0, 0.3678]], "relaxed_in": "r²SCAN", "before_relaxation": {"source": "a calculated one from the Alexandria database", "space_group": "C2/m", "cell": {"a": 5.653, "b": 6.031, "c": 5.662, "beta": 118.99}, "sites": [["Ca", "2a", 0, 0, 0], ["Ni", "4h", 0, 0.2212, 0.5], ["As", "4i", 0.3876, 0, 0.7307]]}}, "values": {"formation_energy_eV_per_atom": -0.726, "energy_above_hull_meV_per_atom": 0, "cohesive_energy_eV_per_atom": 4.15, "band_gap_eV": 0.0, "states_at_fermi_level_per_eV_per_atom": 0.46, "unenhanced_sommerfeld_coefficient_mJ_per_K2_per_mol_of_atoms": 1.09, "density_g_per_cm3": 6.25, "volume_Å3_per_atom": 16.34, "magnetic_order": "none", "dimensions_of_bonding": 3, "is_polar": false, "nearest_neighbours_Å": {"Ni–As": 2.34, "Ca–As": 3.15}, "neighbours": {"Ca": "8 As at 3.15 Å [2 more As at 3.65 Å]", "Ni": "4 As at 2.34 Å and 4 Ni at 2.87 Å [NiAs₄ tetrahedron, angles 104 to 120°]", "As": "4 Ni at 2.34 Å, 1 As at 2.63 Å and 4 Ca at 3.15 Å"}, "shortest_distances_of_other_pairs_Å": {"Ca–Ni": 3.21}, "lowest_mixture_of_other_formulas": [{"formula": "CaNi5As3", "space_group": "Cmcm", "share_of_atoms": 0.5, "formation_energy_eV_per_atom": -0.536, "structure_is_by_analogy": true}, {"formula": "CaAs", "space_group": "P-62m", "share_of_atoms": 0.289, "formation_energy_eV_per_atom": -1.288, "structure_is_from": "the Materials Project"}, {"formula": "Ni11As8", "space_group": "P4_12_12", "share_of_atoms": 0.211, "formation_energy_eV_per_atom": -0.309, "structure_is_from": "the Materials Project"}], "energy_above_that_mixture_meV_per_atom": -20}, "measured": ["The measured Sommerfeld coefficient is 9.3 mJ/K² per mole of formula units, from 2 to 10 K, from the heat capacity, on a single crystal (Pakhira et al., arXiv:2107.02608, 2021).", "Measured: Sommerfeld coefficient 1.86 mJ/(K² mol of atoms) (from 2 to 10 K, from the heat capacity, on a single crystal)."], "notes_on_the_results": {"notes": ["DFT reaches this structure both by itself and after a learned potential has taken the relaxation's first steps. No distortion of lower symmetry was looked for, except any that an order of spins or orbitals brings, so the crystal may be unstable against one.", "The crystal's relaxation began in space group C2/m with 5 atoms in the primitive cell, and ended within 0.03 Å of the higher symmetry of space group I4/mmm.", "Through its 8 As, Ca shares faces with 4 Ca, edges with 4 Ca and 8 Ni, and corners with 16 Ni. Through its 4 As, Ni shares edges with 4 Ca and 4 Ni, and corners with 8 Ca and 4 Ni (Ni–As–Ni 120°).", "The relaxed crystal is itself among the listed phases, one from the Materials Project, and the Materials Project or the COD lists a sample in that entry's space group, which needn't be the relaxed crystal's.", "No lower state came from starting with parallel or opposed spins."]}, "run_times": {"relaxation_and_ground_state": ["The learned potential PET-OMat, first guess at the structure, which DFT may not use (5 atoms): 9 s on 4 vCPUs (AMD EPYC).", "r²SCAN single point, 8 runs (5 atoms): from 8 s (128 k-points, spin-polarised) to 18 s (384 k-points, spin-polarised, light settings) on 4 vCPUs, summing to 93 s.", "r²SCAN single point, 4 runs (10 atoms, 192 k-points, spin-polarised, light settings): 7 to 8 s each on 16 vCPUs (AMD EPYC), summing to 31 s.", "r²SCAN relaxation, 2 runs (5 atoms): 14 s (567 k-points, 8 steps) and 22 s (1,125 k-points, 6 steps) on 16 vCPUs (AMD EPYC).", "r²SCAN relaxation (5 atoms, 175 k-points, 7 steps): 15 s on 4 vCPUs (AMD EPYC).", "r²SCAN single point with band energies (5 atoms, 512 k-points, bands at 762 k-points): 9 s on 16 vCPUs (AMD EPYC).", "Together these used 28 vCPU-minutes."]}}